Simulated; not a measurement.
{"formula": "BaSnO3", "space_group": "Pm-3m", "property": "lattice thermal conductivity", "of": {"temperature_K": 300}, "method": {"name": "the phonons' Boltzmann equation with three-phonon, four-phonon and isotope scattering, and wave-like tunnelling between branches, on forces from r²SCAN", "program": "The DFT code, phono3py 4.13 and FourPhonon 1.3, with our own scripts for the force constants", "known_error": "In our test of r²SCAN near 300 K on 44 crystals that are bonded in three dimensions, it lay typically 13% above single crystals' measured values and 50% above polycrystals', and one in ten was off by a factor of 2."}, "notes": ["The conductivity is a mean over directions, for the perfect lattice as it is at 0 K, whether or not that survives to this temperature.", "The force constants were fitted to the forces in 74 randomly displaced supercells, with Born charges found by perturbation theory with r²SCAN.", "The strongest bonds set the cubic forces' share, which says little of a loosely held atom.", "The carriers' medians are weighted by the heat that each mode carries, and that of the free path needn't be the product of the other two. These medians follow whichever modes still carry the heat, so more scattering can raise them.", "Branches are counted from the lowest at each wavevector.", "The phonons' mesh has 2,197 wavevectors, and a listed mode's share of the heat is that of all its equivalent wavevectors together. The modes nearest Γ also stand for the longer waves that the mesh misses, so their shares, and those of the lowest frequencies, depend on the mesh.", "Tunnelling between branches is in the conductivity, and is left out of the shares of the heat and of the medians.", "The grains' walls are taken to scatter every phonon.", "Wavevectors q are in the reciprocal axes of the conventional cell.", "The values leave out spin–orbit coupling.", "The remaining notes are on the crystal's structure and ground state.", "The gap of an oxide of Zn, Cd, In or tetravalent Sn in r²SCAN is often half the real one."], "structure": {"cell": {"a": 4.131}, "sites": [["Ba", "1a", 0, 0, 0], ["Sn", "1b", 0.5, 0.5, 0.5], ["O", "3c", 0, 0.5, 0.5]], "relaxed_in": "r²SCAN", "starting_structure": "a calculated one from the Open Quantum Materials Database"}, "values": {"conductivity_W_per_m_K": 8.5, "isotopically_pure_conductivity_W_per_m_K": 8.6, "conductivity_in_100_nm_grains_W_per_m_K": 6.2, "frequency_below_which_heat_is_carried_in_100_nm_grains_cm-1": {"50%": 140, "90%": 293}, "percent_of_heat_by_the_lowest_three_branches_in_100_nm_grains": 44, "lattice_thermal_diffusivity_mm2_per_s": 3.5, "isochoric_heat_capacity_MJ_per_m3_K": 2.43, "heat_carriers": {"median_free_path_nm": 16, "median_speed_km_per_s": 3.3, "median_lifetime_ps": 6.8, "percent_of_heat_capacity_that_carries_half_the_heat": 2.5}, "frequency_below_which_heat_is_carried_cm-1": {"50%": 90, "90%": 263}, "percent_of_heat_by_frequency_cm-1": {"0 to 50": 24, "50 to 100": 30, "100 to 150": 13, "150 to 200": 16, "200 to 250": 6, "250 to 300": 5, "300 to 350": 2, "over 350": 4}, "percent_of_heat_by_branch": {"1": 15, "2": 18, "3": 25, "4": 7, "5": 10, "6": 8, "7 to 15": 18}, "modes_that_carry_the_most_heat": [{"branch": 3, "at": "q = (1/13, 0, 0)", "equivalent_wavevectors": 6, "frequency_cm-1": 39, "speed_km_per_s": 6.1, "lifetime_ps": 46, "percent_of_heat": 6.1}, {"branch": 3, "at": "q = (1/13, 1/13, 0)", "equivalent_wavevectors": 12, "frequency_cm-1": 55, "speed_km_per_s": 5.9, "lifetime_ps": 25, "percent_of_heat": 5.5}, {"branch": 3, "at": "q = (2/13, 1/13, 0)", "equivalent_wavevectors": 24, "frequency_cm-1": 83, "speed_km_per_s": 5.0, "lifetime_ps": 15, "percent_of_heat": 3.5}, {"branch": 2, "at": "q = (1/13, 1/13, 0)", "equivalent_wavevectors": 12, "frequency_cm-1": 33, "speed_km_per_s": 3.6, "lifetime_ps": 44, "percent_of_heat": 3.5}, {"branch": 2, "at": "q = (1/13, 0, 0)", "equivalent_wavevectors": 6, "frequency_cm-1": 23, "speed_km_per_s": 3.6, "lifetime_ps": 62, "percent_of_heat": 3.0}, {"branch": 1, "at": "q = (1/13, 0, 0)", "equivalent_wavevectors": 6, "frequency_cm-1": 23, "speed_km_per_s": 3.6, "lifetime_ps": 62, "percent_of_heat": 3.0}, {"branch": 3, "at": "q = (1/13, 1/13, 1/13)", "equivalent_wavevectors": 8, "frequency_cm-1": 67, "speed_km_per_s": 5.8, "lifetime_ps": 22, "percent_of_heat": 2.7}, {"branch": 3, "at": "q = (2/13, 1/13, 1/13)", "equivalent_wavevectors": 24, "frequency_cm-1": 90, "speed_km_per_s": 4.8, "lifetime_ps": 12, "percent_of_heat": 2.4}], "heat_capacity_weighted_anharmonic_linewidth_percent_of_frequency": 2.3, "cubic_forces_at_classical_thermal_displacements_percent_of_harmonic": 15, "four_phonon_percent_of_heat_carrying_phonons_scattering": 12, "tunnelling_percent_of_conductivity": 3}, "measured": ["The measured thermal conductivity of the lattice is 13.2 W/(m K), at 300 K, by the 3ω method, on a single crystal (quoted by Chen et al., The Journal of Physical Chemistry C, 2018).", "Defects scatter too, so a real sample's value tends to lie below a perfect crystal's.", "Measured: thermal conductivity 9.7 W/(m K) (cubic, ceramic, 298 K, about 95% dense, laser flash)."], "ground_state": {"method": "r²SCAN", "program": "dft", "energy_above_hull_meV_per_atom": 0, "magnetic_order": "none"}, "notes_on_the_results": {"notes": ["The conductivity would be 16% higher without four-phonon scattering, and 2% lower in the relaxation-time approximation.", "Our own correction for the longest sound waves, which phono3py's mesh samples poorly, gives 10% of the conductivity.", "Tunnelling isn't calculated again for the mean values without four-phonon scattering, with one isotope of each element and in grains, but is held at 0.29 W/(m K).", "By the fitted force constants, the lowest optical mode at Γ is 132 cm⁻¹, with 55% of its kinetic energy on Ba, 30% on Sn and 15% on O; and the lowest mode of the waves that double the cell, at R, is 68 cm⁻¹, with 100% of its kinetic energy on O.", "A separate calculation of its harmonic spectrum, by frozen waves, found no imaginary mode at its own wavevectors.", "The remaining notes are on the crystal's structure and ground state.", "The crystal's relaxation began in space group I4/mcm with 10 atoms in the primitive cell, and ended within 0.03 Å of the higher symmetry of space group Pm-3m."]}, "run_times": {"this_property": ["Drawing of randomly displaced supercells: 1 s on 4 vCPUs (AMD EPYC).", "r²SCAN single point, 74 runs: from 8 s (20 atoms, 16 k-points) to 22 s (30 atoms, 18 k-points) on 4 vCPUs (AMD EPYC), summing to 18 min.", "r²SCAN single point, 4 runs (30 atoms): from 11 s (36 k-points) to 15 s (48 k-points) on 16 vCPUs (AMD EPYC), summing to 52 s.", "r²SCAN DFPT permittivity and Born charges with their ground state (5 atoms, 256 k-points, further k-points of its own for the field's response): 16 s on 4 vCPUs (AMD EPYC).", "phono3py and FourPhonon, phonon Boltzmann transport with three-phonon scattering and randomly sampled four-phonon processes, after a fit of force constants to given forces (5 atoms, 2,197 three-phonon q-points): 73 s on 16 vCPUs (AMD EPYC).", "Together these used 1.8 vCPU-hours."]}}